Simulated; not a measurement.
{"series": "Knocking Cl, kicked with any ligands of its own, off bare TiN(100), along the normal, after a modification (4 in the cell, or 5.6 per nm²)", "what_changes": "the modifier, and with it the site", "about": "These values are gathered from the members' own records, and the series may have further members that aren't given here. A pair of members is compared in the methods that have both. The methods disagree on it if two put it in opposite orders, each by more than any stated margin, and it's otherwise too close to tell if one is within that margin. Signs are counted likewise. A percentage is null where the mean size is within the margin. Agreement between methods doesn't show that they're right.", "quantities": [{"quantity": "the frozen removal energy, in eV", "methods_and_checks": ["In VASP, on few k-points. The energy to take the kicked atoms far away with every atom frozen, theirs and the slab's, as single points on the r²SCAN structure. The slab and the free atoms are each neutral, and each the lowest that a few starting spins led to. The other methods start from r²SCAN's electronic states, and only rVV10 has long-range dispersion. Nothing relaxes, so it's more than a desorption energy. It can't be measured."], "members": [{"member": "N replaced by 3 Cl: Cl from atom 63, with 1 bond to Ti", "note": "Its own record lists doubts.", "r²SCAN": 3.87, "r²SCAN+rVV10": 3.98, "PBEsol": 4.28, "RPBE": 3.67}, {"member": "added Cl: Cl from atom 64, with 1 bond to Ti", "note": "Its own record lists doubts.", "r²SCAN": 4.24, "r²SCAN+rVV10": 4.4, "PBEsol": 4.27, "RPBE": 3.77}], "agreement": {"margin": 0.1, "all methods": {"on_each_member's_sign": {"agree": 2, "disagree": 0}, "on_each_pair's_order": {"agree": 0, "disagree": 0, "too_close_to_tell": 1}}, "r²SCAN+rVV10 against r²SCAN": {"on_each_member's_sign": {"agree": 2, "disagree": 0}, "on_each_pair's_order": {"agree": 1, "disagree": 0}, "mean_difference": 0.135, "mean_absolute_difference_as_percent_of_the_mean_size": 3.3, "mean_absolute_difference_in_changes_between_members_as_percent_of_their_mean_size": 13.5}, "PBEsol against r²SCAN": {"on_each_member's_sign": {"agree": 2, "disagree": 0}, "on_each_pair's_order": {"agree": 0, "disagree": 0, "too_close_to_tell": 1}, "mean_difference": 0.22, "mean_absolute_difference_as_percent_of_the_mean_size": 5.4, "mean_absolute_difference_in_changes_between_members_as_percent_of_their_mean_size": 102.7}, "RPBE against r²SCAN": {"on_each_member's_sign": {"agree": 2, "disagree": 0}, "on_each_pair's_order": {"agree": 0, "disagree": 0, "too_close_to_tell": 1}, "mean_difference": -0.335, "mean_absolute_difference_as_percent_of_the_mean_size": 8.3, "mean_absolute_difference_in_changes_between_members_as_percent_of_their_mean_size": 73.0}}}]}